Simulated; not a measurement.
{"formula": "Sb3As2", "space_group": "R-3m", "property": "plasma frequency and Fermi velocity", "method": {"name": "r²SCAN+rVV10", "program": "The DFT code and BoltzTraP2 26.3.1", "known_error": "In our tests on 28 metals, its plasma frequencies missed the measured ones by 13% in the median and were mostly too high, most of all in the magnets Fe and FeSn, at 1.7 and 2.6 times the measured."}, "notes": ["BoltzTraP2 interpolated the bands from 512 irreducible k-points. The sums over the Fermi surface are at 300 K, without spin–orbit coupling. The plasma frequency is Drude's, unscreened. All electrons are taken to have one mean free path λ, which isn't calculated. Correlations that make electrons heavier are left out."], "values": {"plasma_frequency_eV": 10.01, "rms_fermi_velocity_1e5_m_per_s": 15.0, "resistivity_times_mean_free_path_1e-16_ohm_m2": 7.56, "lowest_plasma_frequency_eV": 9.99, "highest_plasma_frequency_eV": 10.05, "resistivity_times_mean_free_path_along_best_axis_1e-16_ohm_m2": 7.38, "resistivity_times_mean_free_path_along_worst_axis_1e-16_ohm_m2": 7.65}, "structure": {"cell": {"a": 4.126, "c": 25.455}, "sites": [["Sb", "3a", 0, 0, 0], ["Sb", "6c", 0, 0, 0.2027], ["As", "6c", 0, 0, 0.3976]], "relaxed_in": "r²SCAN+rVV10", "starting_structure": "a calculated one from the Alexandria database"}, "ground_state": {"method": "r²SCAN+rVV10", "program": "dft", "energy_above_hull_meV_per_atom": 78, "magnetic_order": "none"}, "notes_on_the_results": {"notes": ["The plasma frequency is 9.99 eV in the ab plane and 10.05 along c, with a root mean square of 10.01. On their own k-mesh, these sums have 0.43 states per eV and atom at the Fermi level.", "The resistivity times λ is 7.65 × 10⁻¹⁶ Ω m² in the ab plane and 7.38 along c, with a harmonic mean of 7.56."]}, "run_times": {"this_property": ["r²SCAN+rVV10 single point with band energies (5 atoms, 432 k-points, bands at 80 k-points): 10 s on 4 vCPUs (AMD EPYC).", "r²SCAN+rVV10 single point with band energies, 4 runs (5 atoms, 432 k-points): from 5 s (bands at 213 k-points) to 8 s (bands at 320 k-points) on 16 vCPUs (AMD EPYC), summing to 27 s.", "BoltzTraP2, band interpolation and Boltzmann transport, 3 runs (5 atoms, 4 bands): from 8 s (80 irreducible k-points) to 13 s (512 irreducible k-points) on 4 vCPUs (AMD EPYC), summing to 32 s.", "Together these used 10 vCPU-minutes."]}}